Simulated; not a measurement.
{"formula": "C4H4Al2Br6N2", "space_group": "P2_1/c", "property": "relaxed structure and formation energy", "method": {"name": "r²SCAN+rVV10", "program": "dft", "known_error": "On molecular and organic crystals with hydrogen in our tests, none with a Hubbard U, it put 14 formation energies 0.1 eV per atom below their measured enthalpies, and made volumes 5% too small, on average. Its competing phases and elements may have used any of our builds. Put on one zero, their energies agreed within 0.13 meV per atom in nine of ten, but about one magnetic run in fifty ended in another state."}, "notes": ["The hull is built from a list of measured and predicted phases of these elements, in the same method. Most of those were relaxed by a learned potential and then loosely by DFT, which in a few left the potential's cell as it was.", "The formation energy leaves out zero-point energy, which matters with so much hydrogen.", "The cohesive energy is relative to free atoms, and not to free molecules.", "An organic compound can lie far above the hull and still keep, since its bonds change only over high barriers.", "The groups are judged by their atoms' distances, and leave out bonds to metals.", "A label such as C1 counts that element's sites, in the structure's order.", "The formation energy is relative to fcc Al, graphite, N₂ molecules, H₂ molecules and solid Br₂.", "Our list of phases has no other structure of this formula, so none was compared.", "In a crystal of molecules, the gap in r²SCAN+rVV10 was typically 35 to 45% narrower than by G₀W₀ in our tests."], "structure": {"cell": {"a": 7.053, "b": 15.518, "c": 7.467, "beta": 117.78}, "sites": [["Al", "4e", 0.2403, 0.1249, 0.2962], ["C", "4e", 0.0684, 0.0797, 0.5714], ["C", "4e", 0.0379, 0.5297, 0.8506], ["N", "4e", 0.1052, 0.0498, 0.422], ["H", "4e", 0.1245, 0.144, 0.6285], ["H", "4e", 0.0706, 0.5538, 0.7315], ["Br", "4e", 0.0588, 0.6848, 0.4584], ["Br", "4e", 0.4081, 0.0311, 0.1809], ["Br", "4e", 0.4607, 0.2135, 0.5473]], "relaxed_in": "r²SCAN+rVV10", "before_relaxation": {"source": "a measured one from the Crystallography Open Database", "space_group": "P2_1/c", "cell": {"a": 6.969, "b": 15.893, "c": 7.506, "beta": 117.6}, "sites": [["Al", "4e", 0.2347, 0.1229, 0.2893], ["C", "4e", 0.0452, 0.0814, 0.5513], ["C", "4e", 0.0592, 0.5325, 0.8667], ["N", "4e", 0.1006, 0.0487, 0.4162], ["H", "4e", 0.078, 0.1385, 0.5911], ["H", "4e", 0.1016, 0.557, 0.7749], ["Br", "4e", 0.0624, 0.683, 0.4577], ["Br", "4e", 0.4043, 0.0327, 0.1744], ["Br", "4e", 0.4573, 0.2072, 0.5407]]}}, "values": {"formation_energy_eV_per_atom": -0.602, "energy_above_hull_meV_per_atom": 149, "cohesive_energy_eV_per_atom": 4.28, "band_gap_eV": 2.16, "gap_is_direct": false, "least_direct_gap_eV": 2.19, "density_g_per_cm3": 2.82, "volume_Å3_per_atom": 20.09, "magnetic_order": "none", "covalent_groups_of_non_metals_per_formula_unit": {"C4H4N2": 1}, "dimensions_of_bonding": 0, "is_polar": false, "nearest_neighbours_Å": {"C–H": 1.08, "C–N": 1.34, "Al–N": 2.0, "Al–Br": 2.26}, "neighbours": {"Al": "1 N at 2.00 Å and 3 Br (1 at 2.26 and 2 at 2.28 Å) [AlNBr₃ tetrahedron, angles 100 to 117°]", "C1 and C2": "1 H at 1.08 Å, 1 N at 1.34 Å and 1 C at 1.38 Å (N–C–C 121°)", "N": "2 C at 1.34 Å (119° apart) and 1 Al at 2.00 Å", "H1 and H2": "1 C at 1.08 Å", "Br1, Br2 and Br3": "1 Al at 2.26 to 2.28 Å"}, "lowest_mixture_of_other_formulas": [{"formula": "Al(NH3)Br3", "space_group": "Pbca", "share_of_atoms": 0.593, "formation_energy_eV_per_atom": -0.952, "structure_is_by_analogy": true}, {"formula": "C", "share_of_atoms": 0.222}, {"formula": "AlBr3", "space_group": "C2/m", "share_of_atoms": 0.148, "formation_energy_eV_per_atom": -1.246, "structure_is_by_analogy": true}, {"formula": "N2", "space_group": "P4_2/mnm", "share_of_atoms": 0.037, "formation_energy_eV_per_atom": -0.047, "structure_is_from": "the Materials Project"}], "energy_above_that_mixture_meV_per_atom": 149}, "measured": ["Measured at 123 K: a = 6.969 Å, b = 15.893 Å, c = 7.506 Å and β = 117.60° (Sevastianova et al., Dalton Transactions, 2013; COD 7023179). The relaxed volume is 1.9% smaller. In the measured cell, the relaxed fractional coordinates put every atom but H within 0.17 Å of its measured place, and every H within 0.33 Å. A measured place of H is often rough, above all where it was found with X-rays, which hardly see H and put it too near the atom that it is bonded to.", "Measured: volume 20.47 Å³/atom (123 K, diffraction)."], "notes_on_the_results": {"notes": ["DFT reaches this structure both by itself and after a learned potential has taken the relaxation's first steps. No distortion of lower symmetry was looked for, except any that an order of spins or orbitals brings, so the crystal may be unstable against one.", "The strongest bonds, judged by their lengths, form separate Al₂C₄N₂H₄Br₆ groups, and the shortest contact between those is H–Br at 2.85 Å. Between atoms other than H it is N–Br at 3.56 Å.", "The AlBr₃ in the mixture lies 26 meV per atom below a measured form, which is in space group P2_1/c (COD 1557154).", "The relaxed crystal is itself among the listed phases, and the Materials Project or the COD lists a sample in its space group.", "No moments survive from a start with parallel spins.", "The band gap is indirect, from Γ to a point near k = (0.14, 0, −0.36). The least direct gap lies at Γ. Here k is in the reciprocal axes of the conventional cell."]}, "run_times": {"relaxation_and_ground_state": ["The learned potential PET-MAD, first guess at the structure, which DFT may not use (36 atoms): 11 s on 4 vCPUs (Intel Xeon).", "r²SCAN+rVV10 single point, 2 runs (36 atoms, spin-polarised): 10 s (12 k-points) and 15 s (18 k-points) on 16 vCPUs (Intel Xeon).", "r²SCAN+rVV10 relaxation, 4 runs (36 atoms): from 10 s (10 k-points, 6 steps) to 22 s (12 k-points, 11 steps) on 16 vCPUs (Intel Xeon), summing to 66 s.", "r²SCAN+rVV10 single point with band energies, 2 runs (36 atoms, 18 k-points): 13 s (bands at 58 k-points) and 13 s (bands at 25 k-points) on 16 vCPUs.", "Together these used 32 vCPU-minutes."]}}